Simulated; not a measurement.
{"film": "amorphous In–Ga–Zn oxide (In:Ga:Zn = 1:3:2)", "defect": "an oxygen vacancy", "method": "Plane-wave PAW DFT in VASP 6.6.1, with the potentials In_d, Ga_d_GW, Zn, O and H, at 450 eV, in a periodic amorphous cell of about 72 metal atoms, made self-consistent at the one k-point (¼, ¼, ¼). Each run begins with a rough one in PBEsol, which in a charged cell gives a BRMIX warning, as it starts from neutral atoms. Every run is a single point at a structure that r²SCAN relaxed in our DFT code, in a cell that a learned potential had quenched. A defect's structure is a minimum from a search about one site. It needn't be the lowest there, nor its charge the stable one. The cell has one defect for about 100 O, and a uniform background cancels any charge. Its O are matched to the perfect film's by the least movement, which also names any vacant site, and a distance from the defect is from the nearest of that site and its H. r²SCAN and LAK are meta-GGAs, and HSE06 is a screened hybrid. A quadrupole coupling, as NMR sees it, is C_Q = eQV_zz/h, where V_zz is the largest principal value in size of the electric field gradient at the nucleus, with the atoms at rest and no spin. η is that tensor's asymmetry, from 0 to 1, and near 1 the sign of C_Q means little. Q is 2.85783 for ²H, −25.58 for ¹⁷O, 772 for ¹¹⁵In, 107 for ⁷¹Ga and 122 for ⁶⁷Zn, in mb (Pyykkö, Mol. Phys. 116, 1328, 2018), the last good to 8%. The cores are frozen, so their polarisation is left out. The atoms described are any H, any hydroxyl's O, the nearest metal to any H on metal and, where electrons are trapped, the nearby metal or pair of metals whose spheres gain most s electrons in r²SCAN. Beside an H, those must also match the metals that hold the electrons in our DFT code. If that leaves no O or no metal, the most changed one is added, which is that within 4 Å whose 1s level the defect moves most, up or down. In, Ga and Zn count as bonded to O within 2.65, 2.35 and 2.5 Å, and to H within 2.45, 2.2 and 2.25, and H to O within 1.3.", "film's_making": "The film is modelled by 8 cubic, periodic and stoichiometric cells of 168 atoms, with no surface and no hydrogen of their own. A learned potential cooled each from a melt, at 10 K/ps from 1,900 to 700 K, at no pressure. r²SCAN relaxed the cells to zero pressure, though a cube keeps a shear stress of about 1 GPa, and aged them: it put a vacancy (neutral, and +2) or a proton at each O, or a hydride beside each metal atom, relaxed, undid that and relaxed again, and kept any form that was over 0.04 eV lower with no O–O or metal–metal bond. A wider search can still find lower ones. A sputtered or ALD film isn't made so, and its structure may differ.", "known_errors": "Against PySCF's r²SCAN with all electrons in 11 small molecules, the gradients at In, Ga and Zn were on average 10 to 12% too small with the usual potentials, and 2 to 4% with semicore ones, which free the next s and p shells. With either they were about 4% too small at O, and 3% too large at H. In four cells of amorphous InGaZnO₄, semicore potentials raised In's by 10%, Ga's by 9% and Zn's by 4%. No value here is corrected for that. In five defects' cells with the usual potentials, a cutoff of 600 eV or four k-points moved an element's in r²SCAN by under 1% on average. No larger cell was tried, and no second code has repeated a film.", "lab_check": "Against seven measured couplings of Zn, Ga and O in crystalline oxides and hydroxides, r²SCAN's median miss was 20%, which misses our bar of 15%, LAK's 20% and HSE06's 18%. r²SCAN's were 20 to 26% too small at three Ga, 43% at the one Zn, and up to 17% too large at three O. With semicore potentials, which we tried afterwards, its median miss was 18%. We found none at In or H, or in a film.", "series": "Quadrupole couplings: oxygen vacancies in amorphous In–Ga–Zn oxide (In:Ga:Zn = 1:3:2)", "cell": {"name": "cell 6, site 100", "atoms_with_no_defect": "In12 Ga36 Zn24 O96", "side_Å": 12.77, "film's_density_g/cm³": 5.48}, "charge": "+2", "metals_about_the_vacant_site_in_the_perfect_film": "InGa2", "atoms_within_4_Å_of_the_defect_or_described_below,_by_their_numbers_in_this_cell,_xyz_in_Å": "the vacant site: 0.00 0.00 0.00; O 150: -1.23 -0.72 1.86; Ga 46: 0.21 -1.85 1.46; O 75: -0.61 2.35 0.00; In 9: -1.73 1.22 1.35; Ga 36: 1.70 0.87 -1.66; O 99: -1.22 -1.23 -1.98; O 79: 1.67 -0.92 2.00; O 117: 1.95 -0.99 -1.73; Zn 65: 0.38 -2.26 -1.80; O 78: 0.25 -2.92 0.04; O 161: 2.53 1.60 -0.26; O 74: -3.05 0.86 -0.27; Zn 52: -2.90 -1.00 -1.09; O 101: 0.50 1.18 -3.04; In 4: 3.12 0.44 1.38; Zn 67: -2.19 2.62 -1.31; In 11: -1.19 -0.05 -3.64; Ga 16: 0.21 3.91 0.56", "nuclei": [{"nucleus": "¹⁷O of atom 75", "is": "the most changed O within 4 Å", "neighbours_(and_how_many_O_each_metal_has)": "Ga at 1.85 Å (4 O), Zn at 2.07 Å (5 O), In at 2.09 Å (5 O)", "from_the_defect_Å": 2.43, "in_the_perfect_film": "Ga at 1.88 Å (4 O), Ga at 2.00 Å (4 O), Zn at 2.12 Å (5 O), In at 2.29 Å (5 O)", "moved_from_there_Å": 0.36, "in_the_perfect_film_in_r²SCAN": {"C_Q_MHz": 2.72, "η": 0.59}, "C_Q_MHz": {"r²SCAN": 4.31, "LAK": 4.05, "HSE06": 4.48}, "η": {"r²SCAN": 0.67, "LAK": 0.64, "HSE06": 0.7}}, {"nucleus": "⁷¹Ga of atom 46", "is": "the most changed metal within 4 Å", "neighbours": "O at 1.78, 1.82, 1.87 and 1.95 Å; nearest metal Ga at 2.75 Å", "from_the_defect_Å": 2.37, "in_the_perfect_film": "O at 1.81, 1.83, 1.87 and 1.88 Å; nearest metal In at 3.03 Å", "moved_from_there_Å": 0.5, "in_the_perfect_film_in_r²SCAN": {"C_Q_MHz": 19.4, "η": 0.73}, "C_Q_MHz": {"r²SCAN": 29.2, "LAK": 29.2, "HSE06": 30.1}, "η": {"r²SCAN": 0.81, "LAK": 0.82, "HSE06": 0.84}}], "other_atoms_within_4_Å": {"columns": "the atom (and its neighbours), its distance from the defect in Å, C_Q in MHz in the perfect film in r²SCAN, the same here in r²SCAN, LAK and HSE06, and η here in r²SCAN", "rows": ["O 150 (InGa2) 2.35 4.23 5.61 5.19 5.83 0.04", "In 9 (5 O) 2.51 194 265 260 279 0.58", "Ga 36 (4 O) 2.53 26.2 -29.6 -29.7 -31.1 0.63", "O 99 (InZn2) 2.63 4.73 4.66 4.18 4.99 0.15", "O 79 (InGa2) 2.77 5.25 5.97 5.61 6.18 0.25", "O 117 (Ga2Zn) 2.79 4.85 3.84 3.52 4.05 0.56", "Zn 65 (4 O) 2.92 13.2 10.2 10.4 10.5 0.65", "O 78 (Ga2Zn) 2.94 6.03 6.54 6.13 6.73 0.60", "O 161 (In2Ga) 3.00 6.53 6.04 5.67 6.24 0.51", "O 74 (InGaZn2) 3.18 2.29 2.24 2.14 2.33 0.34", "Zn 52 (4 O) 3.26 19.4 19.3 19.7 19.9 0.69", "O 101 (InGa2Zn, was InGa2) 3.30 -3.63 -2.97 -2.80 -3.07 0.28", "In 4 (5 O) 3.44 -192 -191 -190 -203 0.11", "Zn 67 (5 O) 3.65 -18.0 14.2 14.6 14.2 0.88", "In 11 (6 O) 3.83 210 203 201 214 0.93", "Ga 16 (4 O) 3.96 -15.7 -20.0 -19.9 -20.8 0.96"]}, "run_times": ["r²SCAN ground state, with core levels and field gradients, in VASP, 2 runs (167 to 168 atoms): 579 to 1,169 s each on 16 vCPUs (AMD EPYC).", "LAK ground state, with core levels and field gradients, in VASP (167 atoms): 929 s on 16 vCPUs (AMD EPYC).", "HSE06 ground state, with core levels and field gradients, in VASP (167 atoms): 2,246 s on 16 vCPUs (AMD EPYC)."]}